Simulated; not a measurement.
{"formula": "Cu2F3", "space_group": "Imm2", "property": "relaxed structure and formation energy", "method": {"name": "r²SCAN+U (U = 3 eV on Cu)", "program": "dft", "known_error": "On oxides, oxysalts and halides of mono- and divalent Cu in our tests, each left out of the fit of its elements' energies, it missed measured formation enthalpies by 0.02 eV per atom on average. Its competing phases and elements may have used any of our builds. Put on one zero, their energies agreed within 0.13 meV per atom in nine of ten, but about one magnetic run in fifty ended in another state."}, "notes": ["The hull is built from a list of measured and predicted phases of these elements, in the same method. Most of those were relaxed by a learned potential and then loosely by DFT, which in a few left the potential's cell as it was.", "The energies of the metals with a U, and of O₂, F₂ and Cl₂, each have a shift that is fitted to measured formation enthalpies.", "The states at the Fermi level are averaged over about 0.1 eV.", "A label such as F1 counts that element's sites, in the structure's order.", "The formation energy is relative to Cu's fitted energy and F₂'s fitted energy.", "r²SCAN+U can choose the wrong magnetic order, or give one to a crystal that really has none."], "caution": "Some of these results are doubtful; see the notes after them.", "structure": {"cell": {"a": 4.037, "b": 9.547, "c": 3.177}, "sites": [["Cu", "4d", 0, 0.1537, 0], ["F", "2a", 0, 0, 0.4216], ["F", "4d", 0, 0.3102, 0.5742]], "relaxed_in": "r²SCAN+U (U = 3 eV on Cu)", "before_relaxation": {"source": "a calculated one from the Open Quantum Materials Database", "space_group": "Imm2", "cell": {"a": 3.928, "b": 9.281, "c": 3.157}, "sites": [["Cu", "4d", 0, 0.1507, 0], ["F", "2a", 0, 0, 0.4835], ["F", "4d", 0, 0.3225, 0.5401]]}}, "values": {"formation_energy_eV_per_atom": -1.544, "energy_above_hull_meV_per_atom": 147, "band_gap_eV": 0.0, "states_at_fermi_level_per_eV_per_atom": 0.44, "unenhanced_sommerfeld_coefficient_mJ_per_K2_per_mol_of_atoms": 1.04, "density_g_per_cm3": 4.99, "volume_Å3_per_atom": 12.25, "magnetic_order": "ferromagnetic", "kind_of_order_is_decided_in_this_method": false, "net_moment_μB_per_formula_unit": 1.0, "dimensions_of_bonding": 3, "is_polar": true, "nearest_neighbours_Å": {"Cu–F": 1.99}, "neighbours": {"Cu": "6 F (4 at 1.99 to 2.06 and 2 at 2.35 to 2.36 Å) [CuF₆ octahedron, uneven bonds, angles 79 to 101°]", "F1": "4 Cu (2 at 1.99 and 2 at 2.35 Å, the nearest two 95° apart)", "F2": "4 Cu (1 at 2.02, 2 at 2.06 and 1 at 2.36 Å)"}, "shortest_distances_of_other_pairs_Å": {"Cu–Cu": 2.94}, "lowest_mixture_of_other_formulas": [{"formula": "CuF2", "space_group": "P2_1/c", "share_of_atoms": 0.9, "formation_energy_eV_per_atom": -1.878, "structure_is_from": "the Materials Project"}, {"formula": "Cu", "share_of_atoms": 0.1}], "energy_above_that_mixture_meV_per_atom": 147}, "notes_on_the_results": {"notes": ["DFT reaches this structure both by itself and after a learned potential has taken the relaxation's first steps. No distortion of lower symmetry was looked for, except any that an order of spins or orbitals brings, so the crystal may be unstable against one.", "Through its 6 F, Cu shares edges with 7 Cu, and corners with 4 Cu (Cu–F–Cu 157 to 171°).", "Another structure of this formula, one built by analogy with a form of Ag₂F₃, in space group C2/c, lies 22 meV per atom below the crystal. That structure has a formation energy of −1.566 eV per atom and 11.8 Å³ per atom, and is listed with 10 atoms in its primitive cell. On its own mesh of k-points, that structure's gap is zero in r²SCAN+U (a full calculation may find another magnetic order, and a gap that differs by about 1 eV).", "The lowest calculated mixture of competing phases rests on the fitted energy of Cu, with which that metal's compounds are usually off by 0.1 eV for each of its atoms, and seldom by over 0.3. Alloys and other metal-rich compounds of Cu are left out in r²SCAN+U, and one of them might lower the mixture.", "The magnetic order is undecided, since the lowest states are too close to rank with confidence.", "Occupations of the d shells' natural orbitals, out of 1 for each spin, with U = 3 eV on Cu: Cu, majority 1.00 × 4, 0.99 and minority 1.00 × 3, 0.99, 0.59.", "The electrons with a U may settle in several states, and this is the lowest that a search found in this cell.", "The crystal comes out as a metal with its U, which suits insulators: a U favours moments, and an order of charges or orbitals that would open a gap can be missed."]}, "run_times": {"relaxation_and_ground_state": ["The learned potential PET-MAD, first guess at the structure, which DFT may not use (5 atoms): 15 s on 4 vCPUs (AMD EPYC).", "r²SCAN+U single point, 15 runs: from 9 s (5 atoms, 72 k-points, spin-polarised, light settings) to 54 s (5 atoms, 1,536 k-points, spin-polarised) on 4 vCPUs (AMD EPYC), summing to 5.7 min.", "r²SCAN+U single point, 7 runs (spin-polarised): from 10 s (10 atoms, 288 k-points, light settings) to 52 s (20 atoms, 384 k-points) on 16 vCPUs (AMD EPYC), summing to 2.4 min.", "r²SCAN+U search for the lowest filling of the orbitals, 3 runs (5 atoms, 48 k-points, spin-polarised, light settings): 8 to 41 s each on 4 vCPUs (AMD EPYC), summing to 84 s.", "r²SCAN+U relaxation, 2 runs (spin-polarised): 16 s (5 atoms, 576 k-points, 7 steps) and 48 s (10 atoms, 768 k-points, 5 steps) on 16 vCPUs (AMD EPYC).", "r²SCAN+U relaxation (5 atoms, 240 k-points, spin-polarised, 8 steps): 25 s on 4 vCPUs (AMD EPYC).", "r²SCAN+U single point with band energies (5 atoms, 1,536 k-points, bands at 598 k-points, spin-polarised): 27 s on 16 vCPUs (AMD EPYC).", "r²SCAN+U single point with band energies (5 atoms, 1,536 k-points, bands at 15 k-points, spin-polarised): 42 s on 4 vCPUs (AMD EPYC).", "Together these used 97 vCPU-minutes."]}}